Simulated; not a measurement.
{"formula": "Au8ZnAl2", "space_group": "P-1", "property": "plasma frequency and Fermi velocity", "method": {"name": "r²SCAN", "program": "The DFT code and BoltzTraP2 26.3.1", "known_error": "In our tests on 28 metals, its plasma frequencies missed the measured ones by 13% in the median and were mostly too high, most of all in the magnets Fe and FeSn, at 1.7 and 2.6 times the measured."}, "notes": ["BoltzTraP2 interpolated the bands from 1639 irreducible k-points. The sums over the Fermi surface are at 300 K, without spin–orbit coupling. The plasma frequency is Drude's, unscreened. All electrons are taken to have one mean free path λ, which isn't calculated. Correlations that make electrons heavier are left out."], "values": {"plasma_frequency_eV": 5.68, "rms_fermi_velocity_1e5_m_per_s": 9.9, "resistivity_times_mean_free_path_1e-16_ohm_m2": 16.1, "lowest_plasma_frequency_eV": 5.13, "highest_plasma_frequency_eV": 6.11, "resistivity_times_mean_free_path_along_best_axis_1e-16_ohm_m2": 14.3, "resistivity_times_mean_free_path_along_worst_axis_1e-16_ohm_m2": 19.2}, "structure": {"cell": {"a": 4.827, "b": 5.985, "c": 7.423, "alpha": 109.05, "beta": 107.32, "gamma": 96.23}, "sites": [["Au", "2i", 0.1764, 0.9575, 0.374], ["Au", "2i", 0.216, 0.4448, 0.3364], ["Au", "2i", 0.2921, 0.648, 0.038], ["Au", "2i", 0.3689, 0.8609, 0.7596], ["Zn", "1a", 0, 0, 0], ["Al", "2i", 0.2684, 0.3717, 0.6776]], "relaxed_in": "r²SCAN", "starting_structure": "a calculated one from the Alexandria database"}, "ground_state": {"method": "r²SCAN", "program": "dft", "energy_above_hull_meV_per_atom": 8, "magnetic_order": "none"}, "notes_on_the_results": {"notes": ["The plasma frequency is 6.11 eV at 6° from [1−10], 5.74 at 21° from [110] and 5.13 at 15° from the normal to the ab plane, with a root mean square of 5.68. On their own k-mesh, these sums have 0.22 states per eV and atom at the Fermi level.", "The resistivity times λ is 14.3 × 10⁻¹⁶ Ω m² at 10° from [1−10], 15.4 at 12° from [110] and 19.2 at 12° from the normal to the ab plane, with a harmonic mean of 16.1."]}, "run_times": {"this_property": ["r²SCAN single point with band energies, 6 runs (11 atoms, 240 k-points): from 20 s (bands at 212 k-points) to 33 s (bands at 820 k-points) on 16 vCPUs, summing to 2.7 min.", "BoltzTraP2, band interpolation and Boltzmann transport, 3 runs (11 atoms, 5 bands): from 11 s (212 irreducible k-points) to 16 s (1,639 irreducible k-points) on 4 vCPUs (Intel Xeon), summing to 38 s.", "Together these used 46 vCPU-minutes."]}}